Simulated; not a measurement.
{"formula": "PbO2", "space_group": "I4_1/amd", "property": "Bader charges", "method": {"name": "r²SCAN, with Bader's analysis of the density", "program": "our DFT code", "known_error": "In our tests on over 100 crystals, our DFT code's and VASP's mean charges of an element differed by 0.01 e in the median, and by about 0.3 e at most, in perchlorates, where our DFT code's match a calculation with all the electrons."}, "notes": ["A Bader charge is not an oxidation state: in a salt it's usually smaller, and in an alloy it also counts how the atoms share the space.", "Our own script averages the atoms' charges, and gives any maximum of the density on a bond between two like atoms of a non-metal or metalloid to those atoms.", "The values leave out spin–orbit coupling."], "caution": "The crystal's structure or ground state is in some doubt; see the notes after the results.", "structure": {"origin_choice": 2, "cell": {"a": 4.229, "c": 10.743}, "sites": [["Pb", "4a", 0, 0.75, 0.125], ["O", "8e", 0, 0.25, 0.0771]], "relaxed_in": "r²SCAN", "starting_structure": "a calculated one from the Open Quantum Materials Database"}, "values": {"mean_charges_e": {"Pb": 2.19, "O": -1.09}, "mean_basin_volumes_Å3": {"Pb": 14.7, "O": 16.7}}, "ground_state": {"method": "r²SCAN", "program": "our DFT code", "energy_above_hull_meV_per_atom": 76, "magnetic_order": "none"}, "notes_on_the_results": {"notes": ["The remaining notes are on the crystal's structure and ground state.", "The crystal lies 76 meV per atom above another structure of this formula, a measured one (COD 9014175) in space group P4_2/mnm.", "In r²SCAN, a gap as narrow as this crystal's is often half the real one, or less."]}, "run_times": {"this_property": ["Our DFT code, r²SCAN single point with Bader charges (6 atoms, 400 k-points): 6 s on 4 vCPUs (AMD EPYC)."]}}